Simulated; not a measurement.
{"formula": "YAgSb2", "space_group": "P4/nmm", "property": "surface energy and work function", "of": {"face": "(0 0 1)", "terminations": ["2 Sb, with Y at 2.49 Å beneath it as cut", "Y, with Sb at 0.93 Å beneath it as cut"]}, "method": {"name": "r²SCAN on a slab", "program": "dft", "known_error": "In our r²SCAN tests, work functions were 0.2 eV too low on average and up to 0.7 (37 faces of 16 crystals), and five elements' mean surface energies within 21% of measurement; compounds' are untested."}, "notes": ["The surface stress is rough: in our test on one face of a metal, it went from 0.8 to 1.9 N/m with the mesh and the thickness.", "The cut breaks 21.7 Y–Sb (3.28 Å) bonds per nm², for the two new faces together.", "The slab's two sides differ, so its energy and stress are their means, and any pair of numbers is in the order of the terminations.", "The slab is bare and stoichiometric. A learned potential (PET-OMat) chose its cut and starting positions, from which r²SCAN relaxed it, with its middle held. A reconstruction may have been missed, and no other thickness was tried.", "The values leave out spin–orbit coupling."], "values": {"mean_surface_energy_J_per_m2": 0.91, "work_function_eV": [5.13, 2.83], "mean_tensile_surface_stress_averaged_over_directions_N_per_m": -0.2, "outer_atoms_move_out_from_slab_middle_A": [{"Sb": 0.05}, {"Y": -0.62}]}, "structure": {"origin_choice": 2, "cell": {"a": 4.289, "c": 10.705}, "sites": [["Y", "2c", 0.25, 0.25, 0.2675], ["Ag", "2a", 0.75, 0.25, 0], ["Sb", "2b", 0.75, 0.25, 0.5], ["Sb", "2c", 0.25, 0.25, 0.8197]], "relaxed_in": "r²SCAN", "starting_structure": "a calculated one from the Materials Project", "slab": {"atoms": 16, "thickness_A": 21.4, "surface_cell": {"a": 4.29, "b": 4.29, "gamma": 90.0}}}, "ground_state": {"method": "r²SCAN", "program": "dft", "energy_above_hull_meV_per_atom": 0, "magnetic_order": "none"}, "notes_on_the_results": {"notes": ["Another cut of this face gives 0.7 J/m²."]}, "run_times": {"this_property": ["The learned potential PET-OMat, first guess at the structure, which DFT may not use (8 atoms): 14 s on 4 vCPUs (AMD EPYC).", "The learned potential PET-OMat, screening and relaxations of candidate slabs, 4 runs (at most 112 atoms): from 22 s (1 face) to 3.4 min (12 faces) on 16 vCPUs, summing to 4.9 min.", "r²SCAN relaxation in a fixed cell, 4 runs (cell with vacuum): from 19 s (16 atoms, 81 k-points, 5 steps) to 53 s (32 atoms, 27 k-points, 6 steps) on 16 vCPUs (AMD EPYC), summing to 2.5 min.", "r²SCAN single point, 6 runs: from 14 s (16 atoms, 169 k-points, cell with vacuum) to 43 s (32 atoms, 91 k-points, cell with vacuum) on 16 vCPUs (AMD EPYC), summing to 2.9 min.", "r²SCAN single point, 2 runs (8 atoms): 27 s (1,183 k-points) and 58 s (1,040 k-points) on 4 vCPUs (AMD EPYC).", "Together these used 2.9 vCPU-hours.", "These runs were for 4 cuts of its faces together."]}}